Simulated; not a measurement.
{"formula": "La3AgSiS7", "space_group": "P6_3", "property": "point defect", "of": {"defect": "Co on La's site"}, "method": {"name": "DD-RSH-CAM supercell at one k-point, with the atoms held where r²SCAN left them after a search in PBEsol, and corrected for its size", "program": "VASP 6.6.1, with our DFT code for the band gap and the permittivities, and pydefect 0.10.1 for the correction", "known_error": "Only four levels of V to Ni in semiconductors were checked, which were 0.5 eV from measured ones on average and up to 1.2."}, "notes": ["Charges from +2 to −4 were calculated, in a supercell of 48 atoms whose images lie 10.5 Å apart. There, at one mean-value k-point, away from Γ, VASP relaxed 46 defect structures with PBEsol, and then, with r²SCAN, the best at each charge that the defect held. A relaxation stops, often at its first step in the second functional, once it is predicted to gain under 4 meV more in the first or 8 meV in the second, and that gain is counted. One that runs out of steps may have up to 50 meV left. The size correction (after Kumagai and Oba) uses a static permittivity of 14.9 to 15.6 by axis.", "Where Co has a partly filled d or f shell, its levels are less sure, since its structures and spins come from semilocal functionals, and a hybrid too can misplace such a shell. Much of the conduction-band bottom lies on La, whose 4f levels r²SCAN misplaces, so the defect's levels are less sure than usual.", "The remaining notes are on the crystal's structure and ground state.", "r²SCAN puts Cu's and Ag's filled d levels too high, so such a compound's gap is typically 0.6 to 1.1 eV too narrow, and can close."], "caution": "Some of these results are doubtful; see the notes after them.", "values": {"host_band_gap_eV": 3.09, "stable_charges": null, "transition_levels": [{"charges": "+2/-1", "above_valence_band_eV": null, "below_conduction_band_eV": null}]}, "structure": {"cell": {"a": 10.497, "c": 5.817}, "sites": [["Ag", "2a", 0, 0, 0], ["La", "6c", 0.121, 0.3596, 0.0363], ["Si", "2b", "1/3", "2/3", 0.6251], ["S", "2b", "1/3", "2/3", 0.2638], ["S", "6c", 0.0868, 0.2637, 0.5243], ["S", "6c", 0.1194, 0.5935, 0.7659]], "relaxed_in": "r²SCAN", "starting_structure": "a measured one from the Crystallography Open Database"}, "ground_state": {"method": "r²SCAN", "program": "our DFT code", "energy_above_hull_meV_per_atom": 0, "magnetic_order": "none"}, "notes_on_the_results": {"notes": ["VASP then ran DD-RSH-CAM on five of the defect's structures and on the perfect cell, with the atoms held. Those are the states that were stable in r²SCAN or might become so, with any other spin that lay lowest in PBEsol but that neither of the two could hold, and the hybrid hasn't tested any other charge. The valence-band top is the perfect cell's highest level, moved by r²SCAN's step from its k-point to the true top, and the gap of 3.1 eV is DD-RSH-CAM's by our DFT code. DD-RSH-CAM's share of exact exchange falls from 100% at short range to 15% at long range, which is the inverse of the crystal's electronic permittivity, and is half way between at 0.4 Å.", "As the Fermi level rises through the gap, the defect's charge seems to go from +2 to −1. (+2/−1) isn't settled: at a charge of 0, a further hole may well be held like the one before it, but this method can't show by how much. Whatever that state's energy, the charges +1 and −1 cross 0.23 eV above the valence-band top and 2.86 eV below the conduction-band bottom, so the acceptor level is at least that deep. The charge of +2 may not be stable at all, since the state at a charge of 0 may lie lower.", "Counting from the valence-band top, the study from r²SCAN's energies, in HSE06's gap of 2.8 eV, has (+2/+1) at 0.37 eV; (+1/−1) at 0.55 eV; (−1/−2) at 2.01 eV. That puts (+2/+1) 2.43 eV, (+1/−1) 2.25 eV and (−1/−2) 0.78 eV below HSE06's conduction-band bottom.", "At a charge of −1, with three unpaired electrons and 97% of the atoms' spin on one Co, it has 4 S at 2.33 to 2.68 Å and 1 Ag at 3.08 Å, where La had 8 S at 2.92 to 3.15 Å and 1 Ag at 3.33 Å (of which 4 S are now 3.73 to 4.19 Å away), and lies 1.1 Å off the site. At a charge of +2, with two unpaired electrons and 81% of the atoms' spin on one Co, it has 5 S at 2.28 to 2.42 Å and 1 Ag at 3.04 Å, where La had 8 S at 2.92 to 3.15 Å and 1 Ag at 3.33 Å (of which 4 S are now 3.99 to 5.01 Å away), and lies 2.1 Å off the site, and one Ag atom has moved 1.6 Å towards the defect's site.", "At a charge of 0, DD-RSH-CAM leaves a force of 1.4 eV/Å, net of any in the perfect cell, on an atom of a localised state that misses being stable by 0.32 eV, so that state might gain up to some tenths of an eV by relaxing.", "These further numbers aren't settled. By DD-RSH-CAM's own states, at +2, +1, 0, −1 and −2, (0/−1) lies 0.07 eV inside the valence band, and (+2/−1) lies 0.26 eV above the valence-band top.", "At a charge of +2 it has moved so far that it is really an interstitial beside a vacancy. An electron that might trap itself beside it wasn't sought. Only the nearest neighbours are listed, so longer bonds may be left out.", "In r²SCAN another spin lay about as low at a charge of +1. The hybrid may not have been run with that spin, so such a charge may be more stable than it seems here."]}, "run_times": {"this_property": ["Our DFT code, r²SCAN DFPT permittivity and Born charges with their ground state (24 atoms, 45 k-points, further k-points of its own for the field's response): 58 s on 16 vCPUs (AMD EPYC).", "Our DFT code, RPA@r²SCAN dielectric matrix at one q-point with its ground state (24 atoms, 2 k-points, 2,316 empty bands, 100 eV screening cutoff): 1.7 min on 16 vCPUs (AMD EPYC).", "Our DFT code, DD-RSH-CAM single point (24 atoms, 36 k-points): 2.3 min on 32 vCPUs (AMD EPYC).", "Our DFT code, DD-RSH-CAM's screened stand-in single point with band energies (24 atoms, 36 k-points, bands at 2 k-points): 2.3 min on 32 vCPUs (AMD EPYC).", "Our DFT code, r²SCAN single point (24 atoms, 36 k-points): 22 s on 4 vCPUs (AMD EPYC).", "Our DFT code, HSE06 single point with band energies (24 atoms, 36 k-points, bands at 2 k-points): 3.0 min on 32 vCPUs (AMD EPYC).", "Our DFT code, r²SCAN single point with band energies (24 atoms, 45 k-points, bands at 4 k-points): 31 s on 4 vCPUs (AMD EPYC).", "Our DFT code, r²SCAN DFPT Γ-point phonons, permittivity and Born charges with their ground state (24 atoms, 45 k-points, further k-points of its own for the field's response): 2.6 min on 16 vCPUs (AMD EPYC).", "pydefect, finite-size charge corrections, 51 runs: 2 to 4 s each on 4 vCPUs, summing to 2.1 min.", "Its runs, timed or not, include those on the perfect crystal, and the semilocal search for the defect's structures."]}}